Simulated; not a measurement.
{"formula": "BaMg2CoGa", "space_group": "P4/mmm", "property": "magnetocrystalline anisotropy and orbital moments", "method": {"name": "r²SCAN with spin–orbit coupling, in the projected form, by second variation, summed by tetrahedra", "program": "dft", "known_error": "On 20 ferromagnetic metals in our tests, given their measured structures and orders, it had the measured easy direction for 16 and the anisotropy constant within a factor of two for 10, but another order can reverse its sign. r²SCAN has no unique form for spins that can tilt. On 60 random magnets with small cells, in the DFT code but with smearing, older PAW data and coarser k-meshes, the spin–orbit part in its multicollinear form, which we trust less, differed from the projected form's by a median of 21%, and had the other sign for 6. In the projected form, second variation came within 10% of self-consistent runs for 56 of the 58 of those that had both."}, "notes": ["The anisotropy is for 0 K, and includes the dipolar energy. We haven't tested the orbital moments against measurements.", "The remaining notes are on the crystal's structure and ground state.", "r²SCAN puts the magnetic metals Cr, Fe and Co too low in energy beside many of their compounds, so one that has been made can seem unstable, most of all where that element is among its competing phases."], "caution": "The crystal's structure or ground state is in some doubt; see the notes after the results.", "structure": {"cell": {"a": 5.005, "c": 4.737}, "sites": [["Ba", "1a", 0, 0, 0], ["Mg", "2e", 0, 0.5, 0.5], ["Co", "1d", 0.5, 0.5, 0.5], ["Ga", "1c", 0.5, 0.5, 0]], "relaxed_in": "r²SCAN", "starting_structure": "a calculated one from the Alexandria database"}, "values": {"anisotropy_constant_MJ_per_m3": -0.11, "anisotropy_energy_meV_per_magnetic_atom": -0.084, "easy_plane_at_right_angles_to": "c", "direction_is_clear_of_the_k_point_error": true, "orbital_moments_μB": {"spins along c": {"Co": 0.059}, "spins along a": {"Co": 0.07}}}, "ground_state": {"method": "r²SCAN", "program": "dft", "energy_above_hull_meV_per_atom": 140, "magnetic_order": "antiferromagnetic"}, "notes_on_the_results": {"notes": ["In the calculated order, spins are opposed in all of the Co–Co pairs at 4.74 Å and in all at 5.01 Å. The real crystal's pattern can be another.", "Spin–orbit coupling is added to the collinear state by second variation. In r²SCAN the spin moments within atomic spheres are Co ±1.21 μB.", "The spins lie in the plane at right angles to c. Along c they cost 0.084 meV per magnetic atom more, so K = −0.114 MJ/m³, to within about 0.003 from the k-points and how they are summed.", "In meV per magnetic atom, the energy along a less that along c is made of −0.085 from spin–orbit coupling in second variation with smearing, +0.001 from removing the smearing and +0.000 from the dipolar fields between the atoms (without a sample's shape). Half the change in each element's spin–orbit energy is Ba +0.002, Mg +0.001, Co −0.046, Ga −0.042. That splits what two elements cause together equally between them, and would add up to the first part if second order were exact.", "Orbital moments are means over a site's atoms, projected on orthogonalised (Löwdin) atomic orbitals, in second variation, and positive where parallel to the atom's spin.", "The dipolar part is summed over the spin density of the run without spin–orbit coupling. It leaves out each atom's field on itself, taking an atom to be all the points that lie nearest to it.", "In its projected form, r²SCAN sees the spin density only along the direction that is being tested, so a tilt of the spins away from that direction has no exchange field.", "The finest k-mesh has 1,728 points. The directions' energies are summed on it by tetrahedra, which have no smearing but converge more slowly with the k-mesh. The density, the spin and orbital moments and the elements' shares have a Gaussian smearing of 0.1 eV. The PAW data and the cutoff, of 561 eV, are the defaults of the DFT code.", "The remaining notes are on the crystal's structure and ground state.", "Only some starts reach its moments, and DFT often gives such a metal moments that the real one lacks, so this one's may not be real."]}, "run_times": {"this_property": ["r²SCAN single point (10 atoms, 6×6×6 k-mesh, spin-polarised): 36 s on 4 vCPUs (Intel Xeon).", "NumPy and SciPy, dipolar sum over the spin density: 8 s on 4 vCPUs (Intel Xeon).", "r²SCAN single point with force-theorem magnetic anisotropy, continued from the converged state (10 atoms, 6×6×6 k-mesh, 12×12×12 k-mesh for the non-self-consistent bands, spin-polarised): 6.3 min on 4 vCPUs (Intel Xeon).", "Together these used 28 vCPU-minutes."]}}